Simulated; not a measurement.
{"formula": "Li2Hg2In", "space_group": "P4/mbm", "property": "Bader charges", "method": {"name": "r²SCAN, with Bader's analysis of the density", "program": "our DFT code", "known_error": "In our tests on over 100 crystals, our DFT code's and VASP's mean charges of an element differed by 0.01 e in the median, and by about 0.3 e at most, in perchlorates, where our DFT code's match a calculation with all the electrons."}, "notes": ["A Bader charge is not an oxidation state: in a salt it's usually smaller, and in an alloy it also counts how the atoms share the space.", "Our own script averages the atoms' charges, and gives any maximum of the density on a bond between two like atoms of a non-metal or metalloid to those atoms.", "Electrons between the atoms, as in an electride, count as an atom's unless the density has a maximum there.", "The values leave out spin–orbit coupling."], "structure": {"cell": {"a": 7.77, "c": 3.311}, "sites": [["Li", "4g", 0.1635, 0.6635, 0], ["Hg", "4h", 0.3655, 0.8655, 0.5], ["In", "2b", 0, 0, 0.5]], "relaxed_in": "r²SCAN", "starting_structure": "a calculated one from the Alexandria database"}, "values": {"mean_charges_e": {"Li": 0.87, "Hg": -0.86, "In": -0.02}, "mean_basin_volumes_Å3": {"Li": 3.8, "Hg": 32.1, "In": 28.3}}, "ground_state": {"method": "r²SCAN", "program": "our DFT code", "energy_above_hull_meV_per_atom": 9, "magnetic_order": "none"}, "run_times": {"this_property": ["Our DFT code, r²SCAN single point with Bader charges (10 atoms, 450 k-points): 20 s on 4 vCPUs (Intel Xeon)."]}}